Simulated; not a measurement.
{"formula": "Sc2TeSe2", "space_group": "Immm", "property": "point defect", "of": {"defect": "interstitial Te"}, "method": {"name": "DD-RSH-CAM supercell at one k-point, with the atoms held where r²SCAN+rVV10 left them after a search in PBEsol, and corrected for its size", "program": "VASP 6.6.1, with our DFT code for the band gap and the permittivities, and pydefect 0.10.1 for the correction"}, "notes": ["Charges from +2 to −2 were calculated, in a supercell of 50 atoms whose images lie 11.4 Å apart. There, at one mean-value k-point, away from Γ, VASP relaxed 24 defect structures with PBEsol, and then, with r²SCAN+rVV10, the best at each charge that the defect held. A relaxation stops, often at its first step in the second functional, once it is predicted to gain under 4 meV more in the first or 8 meV in the second, and that gain is counted. One that runs out of steps may have up to 50 meV left. The size correction (after Kumagai and Oba) uses a static permittivity of 17 to 25 by axis.", "Each charge's spin was chosen at a k-point that splits degenerate levels, and in PBEsol unless another came close there, so a higher one may be the true one. Only its likeliest places were calculated, so a lower one may have been missed. Only the nearest neighbours are listed, so longer bonds may be left out.", "The remaining notes are on the crystal's structure and ground state.", "Without spin–orbit coupling, a narrow gap in r²SCAN+rVV10 of a compound of Sb, Te, Hg or Tl can be too wide as well as too narrow.", "With spin–orbit coupling a gap in r²SCAN+rVV10 is usually too narrow, so it needn't be nearer the real one than the gap without."], "caution": "Some of these results are doubtful; see the notes after them.", "values": {"host_band_gap_eV": 1.52, "stable_charges": [0, -1], "transition_levels": [{"charges": "0/-1", "above_valence_band_eV": 1.43, "below_conduction_band_eV": 0.08}]}, "structure": {"cell": {"a": 3.96, "b": 5.354, "c": 12.522}, "sites": [["Sc", "4i", 0, 0, 0.1687], ["Te", "2b", 0, 0.5, 0.5], ["Se", "4j", 0.5, 0, 0.3142]], "relaxed_in": "r²SCAN+rVV10", "starting_structure": "a calculated one, made by putting other elements into a structure from the Materials Project or the Crystallography Open Database and relaxing it with the learned potential PET-OMat"}, "ground_state": {"method": "r²SCAN+rVV10", "program": "our DFT code", "energy_above_hull_meV_per_atom": 33, "magnetic_order": "none"}, "notes_on_the_results": {"notes": ["VASP then ran DD-RSH-CAM on five of the defect's structures and on the perfect cell, with the atoms held. Those are the states that were stable in r²SCAN or might become so, and the hybrid hasn't tested any other charge. The valence-band top is the perfect cell's highest level, moved by r²SCAN's step from its k-point to the true top, and the gap of 1.5 eV is DD-RSH-CAM's by our DFT code. These values leave out spin–orbit coupling, which narrows the ground state's gap by 0.15 eV. DD-RSH-CAM's share of exact exchange falls from 100% at short range to 10% at long range, which is the inverse of the crystal's electronic permittivity, and is half way between at 0.4 Å.", "As the Fermi level rises through the gap, the defect's charge goes from 0 to −1. (0/−1) lies 1.43 eV above the valence-band top and 0.08 eV below the conduction-band bottom. No positive state was found to be stable in the gap (though the crossing (+1/0) lies only 0.06 eV inside the valence band).", "Counting from the valence-band top, the study from r²SCAN+rVV10's energies, in HSE06's gap of 1.3 eV, has (0/−1) at 1.17 eV; (−1/−2) at 1.32 eV. That puts (0/−1) 0.17 eV and (−1/−2) 0.02 eV below HSE06's conduction-band bottom.", "At a charge of −1, with one unpaired electron and 66% of the atoms' spin on two Te, it has 1 Te at 2.97 Å, 4 Sc at 3.01 to 3.05 Å and 4 Se at 3.39 Å, and one Te atom has moved 1.5 Å away from it. At a charge of 0, it has 1 Te at 2.78 Å and 4 Sc at 3.06 to 3.09 Å, and one Te atom has moved 1.4 Å away from it.", "Not every starting structure settled in the search for a distortion that traps a hole at a charge of −2, so a lower state at a charge of −1 may have been missed.", "The level (0/−1) lies so near the conduction-band bottom that the charge −1 may not be stable."], "on_the_method": {"known_error": "This sort of defect wasn't checked systematically, but donors' levels deeper than 0.1 eV were 0.4 eV from measured ones on average, and anion vacancies' 0.2 eV."}}, "run_times": {"this_property": ["Our DFT code, r²SCAN DFPT permittivity and Born charges with their ground state (5 atoms, 200 k-points, further k-points of its own for the field's response): 71 s on 4 vCPUs (Intel Xeon 6975P-C).", "Our DFT code, RPA@r²SCAN dielectric matrix at one q-point with its ground state (5 atoms, 9 k-points, 1,191 empty bands, 150 eV screening cutoff): 15 s on 16 vCPUs (AMD EPYC).", "Our DFT code, DD-RSH-CAM single point (5 atoms, 135 k-points): 46 s on 16 vCPUs (AMD EPYC).", "Our DFT code, DD-RSH-CAM's screened stand-in single point with band energies (5 atoms, 135 k-points, bands at 8 k-points): 1.8 min on 16 vCPUs (AMD EPYC).", "Our DFT code, r²SCAN single point, 2 runs (5 atoms): 7 s (72 k-points) and 12 s (320 k-points) on 4 vCPUs (AMD EPYC).", "Our DFT code, r²SCAN single point with band energies, 2 runs (5 atoms, 72 k-points): 8 s (bands at 28 k-points) and 10 s (bands at 78 k-points) on 4 vCPUs (AMD EPYC).", "Our DFT code, HSE06 single point with band energies (5 atoms, 135 k-points, bands at 6 k-points): 76 s on 16 vCPUs (AMD EPYC).", "Our DFT code, r²SCAN single point with band energies (5 atoms, 144 k-points, bands at 4 k-points): 7 s on 4 vCPUs (AMD EPYC).", "Our DFT code, r²SCAN DFPT Γ-point phonons, permittivity and Born charges with their ground state (5 atoms, 135 k-points, further k-points of its own for the field's response): 27 s on 16 vCPUs (AMD EPYC).", "pydefect, finite-size charge corrections, 34 runs: 2 to 4 s each on 4 vCPUs, summing to 96 s.", "Its runs, timed or not, include those on the perfect crystal, and the semilocal search for the defect's structures."]}}